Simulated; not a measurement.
{"formula": "Tl2Mn2SbSe6", "space_group": "C2/m", "property": "orbital make-up of the electronic states", "method": {"name": "r²SCAN+rVV10, with Löwdin's projections of the states", "program": "our DFT code", "known_error": "In our tests on 61 crystals, our DFT code and VASP agreed within 0.05 eV on a centre and 1 point on a share nine times in ten, but another choice of orbitals often changes a share by 10 to 60% of itself, and typically moves a centre by 0.1 eV, or by 0.3 for an early metal's d and 0.7 for a metal's p."}, "notes": ["Our DFT code projects the states on free atoms' orbitals, made orthogonal by Löwdin's method, and our own script averages over energy, so counts and shares are approximate.", "A shell's centre is the mean energy of the middle 80% of its filled states, over all its element's atoms, and its marks are the means around their 10% and 90% points. Its count includes its share of the bonds, so a formally empty shell has one too.", "Energies are from the Fermi level, and states are counted down to −12 eV, or −17 for Tl 6s, Tl 6p, Sb 5s, Sb 5p and Se 4p. A shell may have gaps between its marks, so its centre is a mean and needn't be a level. Weight in a distant band can pull a mark far out, and the centre too.", "Densities of states are of both spins, and are converged to about 5%, except beside narrow peaks and in dips. Those at the Fermi level are averaged over about 0.1 eV, so beside a steep edge they take in its tail.", "The rest of the states lies in shells that aren't named, such as most elements' outer s, or in no orbital, as between the atoms. Most metals' empty p shells aren't projected on, so their neighbours' counts and shares take in part of that weight.", "These states are calculated without spin–orbit coupling, which would split Sb 5p, Se 4p and Tl 6p.", "The remaining notes are on the crystal's structure and ground state.", "Without a U, r²SCAN+rVV10 can turn an insulating sulfide or selenide with moments into a metal, as r²SCAN did GaV₄S₈ in our tests, though most such metals had no gap in HSE06 either.", "r²SCAN+rVV10 can give a metal moments that are too large, or that the real one lacks, and can choose the wrong order."], "values": {"filled_shells": {"Tl 6s": {"electrons_per_atom": 1.8, "centre_eV": -5.04, "lower_mark_eV": -6.8, "upper_mark_eV": -1.3}, "Tl 6p": {"electrons_per_atom": 1.1, "centre_eV": null, "lower_mark_eV": null, "upper_mark_eV": -0.8}, "Mn 3d": {"electrons_per_atom": 5.3, "centre_eV": -3.42, "lower_mark_eV": -4.5, "upper_mark_eV": -1.6}, "Sb 5s": {"electrons_per_atom": 1.8, "centre_eV": -8.92, "lower_mark_eV": -14.0, "upper_mark_eV": -1.4}, "Sb 5p": {"electrons_per_atom": 2.5, "centre_eV": null, "lower_mark_eV": null, "upper_mark_eV": -2.4}, "Se 4p": {"electrons_per_atom": 4.6, "centre_eV": -3.0, "lower_mark_eV": -5.5, "upper_mark_eV": -1.0}}, "states_at_the_fermi_level_per_eV_per_atom": 0.37, "mean_states_per_eV_per_atom_in_ranges_from_the_fermi_level": {"−1.5 to 0 eV": 0.44, "−0.3 to 0 eV": 0.38, "0 to 0.3 eV": 0.34, "0 to 1.5 eV": 0.19}, "shares_at_the_fermi_level_percent": {"Se 4p": 62, "Mn 3d": 20, "Tl 6p": 6, "Tl 6s": 3, "Sb 5s": 2, "Sb 5p": 1, "the rest": 4}, "states_at_the_fermi_level_per_eV_per_atom_of_its_element": {"Tl 6s": 0.065, "Tl 6p": 0.13, "Mn 3d": 0.42, "Sb 5s": 0.1, "Sb 5p": 0.054, "Se 4p": 0.43}}, "structure": {"cell": {"a": 6.612, "b": 11.472, "c": 7.71, "beta": 105.21}, "sites": [["Tl", "4g", 0, 0.1557, 0], ["Mn", "4h", 0, 0.3309, 0.5], ["Sb", "2c", 0, 0, 0.5], ["Se", "4i", 0.3026, 0, 0.3045], ["Se", "8j", 0.2401, 0.1771, 0.6979]], "relaxed_in": "r²SCAN+rVV10", "starting_structure": "a calculated one from the Alexandria database"}, "ground_state": {"method": "r²SCAN+rVV10", "program": "our DFT code", "energy_above_hull_meV_per_atom": 30, "magnetic_order": "ferromagnetic"}, "notes_on_the_results": {"notes": ["Part of Tl 6p lies far down, among the s bands, which pull its lower mark down to −13.5 eV, and can pull its centre too, which comes out at −5.27 eV, so neither is given as a value.", "Part of Sb 5p lies far down, among the s bands, which pull its lower mark down to −12.9 eV, and can pull its centre too, which comes out at −5.08 eV, so neither is given as a value.", "Within 1.5 eV of the Fermi level the density of states, per eV and atom and averaged over about 0.1 eV, is highest (0.59) at the lower end of that range. Unaveraged, it is under 0.002, as in a gap or a very light band, from about +0.93 to +1.38 eV."]}, "run_times": {"this_property": ["Our DFT code, r²SCAN+rVV10 single point with density of states (11 atoms, 245 k-points, 1,296-point k-mesh for the density of states, spin-polarised): 3.6 min on 16 vCPUs (Intel Xeon)."]}}